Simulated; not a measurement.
{"formula": "Rb2ReO4", "space_group": "C2/m", "property": "refractive index and optical absorption", "method": {"name": "r²SCAN by independent particles, moved to HSE06's gap, without excitons, local fields, phonons or spin–orbit coupling", "program": "dft", "known_error": "We have no test on magnets, and in our tests on 54 other crystals with direct gaps over 1.2 eV, it missed the refractive index measured below the gap by 3% on average."}, "notes": ["Spin–orbit coupling, which is left out, may change the gap and this spectrum.", "The onsets share the error of HSE06's gap. We have no test on such magnets, and in our tests on 44 magnetic insulators of 3d metals HSE06 missed the measured gap by 0.7 eV on average.", "The remaining notes are on the crystal's structure and ground state.", "r²SCAN can choose the wrong magnetic order, or give one to a crystal that really has none."], "caution": "Some of these results are doubtful; see the notes after them.", "values": {"refractive_index_at_long_wavelengths": 1.77, "electronic_permittivity": 3.12, "refractive_index_at_589_nm": 1.83, "refractive_index_at_589_nm_by_polarisation": {"perpendicular to the ab plane": 1.77, "along b": 1.85, "along a": 1.87}, "birefringence_at_long_wavelengths": 0.087, "birefringence_at_589_nm": 0.091, "abbe_number": null, "onset_of_direct_absorption_at_1_per_μm_eV": 2.46, "onset_above_band_gap_eV": 0.27, "onset_of_direct_absorption_at_10_per_μm_eV": 4.91, "direct_absorption_at_589_nm_per_μm": 0, "efficiency_of_an_ideal_solar_cell_0.5_μm_thick_by_direct_absorption_percent": 6.9}, "structure": {"cell": {"a": 13.171, "b": 6.303, "c": 7.742, "beta": 117.4}, "sites": [["Rb", "4i", 0.013, 0, 0.2394], ["Rb", "4i", 0.3446, 0, 0.2533], ["Re", "4i", 0.3244, 0, 0.7729], ["O", "4i", 0.1717, 0, 0.6493], ["O", "4i", 0.4176, 0, 0.6635], ["O", "8j", 0.1456, 0.2533, 0.1023]], "relaxed_in": "r²SCAN", "starting_structure": "a calculated one, made by putting other elements into a structure from the Materials Project or the Crystallography Open Database and relaxing it with the learned potential PET-OMat"}, "ground_state": {"method": "r²SCAN", "program": "dft", "energy_above_hull_meV_per_atom": 23, "magnetic_order": "antiferromagnetic"}, "notes_on_the_results": {"notes": ["Every transition is moved up by 1.16 eV, which makes the least direct gap 2.29 eV, as in HSE06. The band gap in HSE06 is 2.19 eV, and without phonons nothing is absorbed between the two.", "The transition across r²SCAN's least direct gap is forbidden or nearly so: its Kane energy 2|p|²/m is under 0.01 eV. No transition at that point up to 3.0 eV higher has a mean Kane energy of 1 eV.", "The polarisations' onsets lie close together: their spread, from where one reaches 1 per μm to where all do, is 0.05 eV.", "Up to 9 eV, the mean ε₂, smoothed by 0.1 eV, has 5 peaks, of which the lowest in energy and the most prominent are 0.66 at 2.6 eV, 0.52 at 4.9 eV, 4.4 at 6.3 eV and 3.5 at 7.2 eV.", "The mean index rises by 0.1324 from 656 to 486 nm, for an Abbe number of 6.3, which doesn't count, since the crystal absorbs at or near those wavelengths.", "Sunlight (AM1.5G) offers 10.8 mA/cm² above the band gap of 2.19 eV, of which a film 500 nm thick on a mirror, with no reflection at its front, absorbs 4.0 by direct transitions. With only the radiative loss of a perfect absorber with that gap, a film's efficiency would be 6.9%. That is as uncertain as the absorption near the edge.", "The shift exceeds the gap that it corrects, so the strength of the absorption near the edge is uncertain. Where that absorption is strong, the index is uncertain too, even at long wavelengths. In a magnet one shift for all transitions is crude, and those within an ion's own shell, which colour many such crystals, are missing. If p, d or f levels of Re form a band edge, spin–orbit coupling mixes them, which can brighten a weak or forbidden transition, though not one that parity forbids.", "The remaining notes are on the crystal's structure and ground state.", "Where a spin is spread over several atoms, as here, the gap in r²SCAN was typically about half of HSE06's in our tests."]}, "run_times": {"this_property": ["HSE06 single point with band energies (28 atoms, 18 k-points, bands at 6 k-points, spin-polarised): 60 s on 32 vCPUs (Intel Xeon).", "r²SCAN single point with independent-particle optics (28 atoms, 72 k-points, 36-point k-mesh for the optics, 243 bands, k·p interpolation between the k-points, spin-polarised): 2.6 min on 16 vCPUs (Intel Xeon).", "r²SCAN single point with independent-particle optics (28 atoms, 72 k-points, 1 k-point for the optics, 60 empty bands, spin-polarised): 91 s on 16 vCPUs (Intel Xeon).", "Together these used 98 vCPU-minutes."]}}